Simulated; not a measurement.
{"formula": "Y4CN", "space_group": "Imma", "property": "surface energy and work function", "of": {"face": "(1 0 1)", "terminations": ["3 Y, with Y at 0.08 Å beneath it as cut", "N, with 3 Y at 1.50 Å beneath it as cut"]}, "method": {"name": "r²SCAN on a slab", "program": "dft", "known_error": "In our r²SCAN tests, work functions were 0.2 eV too low on average and up to 0.7 (37 faces of 16 crystals), and five elements' mean surface energies within 21% of measurement; compounds' are untested."}, "notes": ["The surface stress is rough: in our test on one face of a metal, it went from 0.8 to 1.9 N/m with the mesh and the thickness.", "The cut breaks 13.4 Y–Y (3.58 to 3.59 Å) and 6.7 Y–N (2.46 Å) bonds per nm², for the two new faces together.", "The slab's two sides differ, so its energy and stress are their means, and any pair of numbers is in the order of the terminations.", "The slab is bare and stoichiometric. A learned potential (PET-OMat) chose its cut and starting positions, from which r²SCAN relaxed it, with its middle held. A reconstruction may have been missed, and no other thickness was tried."], "structure": {"cell": {"a": 7.167, "b": 7.223, "c": 10.144}, "sites": [["Y", "8h", 0, 0.0175, 0.2427], ["Y", "8i", 0.2364, 0.25, 0.0074], ["C", "4a", 0, 0, 0], ["N", "4c", 0.25, 0.25, 0.25]], "relaxed_in": "r²SCAN", "starting_structure": "a calculated one from the Alexandria database", "slab": {"atoms": 24, "thickness_A": 11.7, "surface_cell": {"a": 7.18, "b": 7.18, "gamma": 119.6}}}, "values": {"mean_surface_energy_J_per_m2": 1.24, "work_function_eV": [3.85, 3.8], "mean_tensile_surface_stress_averaged_over_directions_N_per_m": 0.2, "outer_atoms_move_out_from_slab_middle_A": [{"Y": -0.05}, {"N": -0.52}]}, "ground_state": {"method": "r²SCAN", "program": "dft", "energy_above_hull_meV_per_atom": 40, "magnetic_order": "none"}, "notes_on_the_results": {"notes": ["Another cut of this face gives 1.23 J/m²."]}, "run_times": {"this_property": ["The learned potential PET-OMat, first guess at the structure, which DFT may not use (12 atoms): 10 s on 4 vCPUs (Intel Xeon).", "The learned potential PET-OMat, screening and relaxations of candidate slabs, 3 runs (at most 112 atoms): from 29 s (1 face) to 2.5 min (12 faces) on 16 vCPUs, summing to 4.2 min.", "r²SCAN relaxation in a fixed cell, 5 runs (cell with vacuum): from 25 s (24 atoms, 36 k-points, 5 steps) to 4.4 min (48 atoms, 18 k-points, 6 steps) on 16 vCPUs, summing to 7.5 min.", "r²SCAN single point, 7 runs: from 16 s (12 atoms, 832 k-points) to 3.5 min (24 atoms, 480 k-points) on 16 vCPUs, summing to 9.8 min.", "r²SCAN single point, 3 runs: from 97 s (12 atoms, 768 k-points) to 8.1 min (24 atoms, 64 k-points, cell with vacuum) on 4 vCPUs, summing to 14 min.", "Together these used 6.7 vCPU-hours.", "These runs were for 5 cuts of its faces together."]}}